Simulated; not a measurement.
{"formula": "Bi6AtO12", "space_group": "R-3", "property": "relaxed structure and formation energy", "method": {"name": "r²SCAN+rVV10", "program": "dft", "known_error": "On crystals of molecules or chains in our tests, it missed measured formation enthalpies by 0.07 eV per atom and volumes by 3% on average."}, "notes": ["A learned potential took the relaxation's first steps, and DFT finished it. No distortion of lower symmetry was looked for, except any that an order of spins or orbitals brings, so the crystal may be unstable against one.", "The values with spin–orbit coupling rest on a further run, with no atom moved and the spins started along c. All the others leave it out. In our tests on four compounds of Pb, formation energies lay 0.12 eV per atom below measured enthalpies on average without the coupling, and 0.03 below with it.", "The hull is built from a list of measured and predicted phases of these elements, in the same method. Most of those were relaxed by a learned potential and then loosely by DFT, which in a few left the potential's cell as it was.", "A label such as O1 counts that element's sites, in the structure's order.", "Our list of phases has no other structure of this formula, so none was compared.", "Nearly all the compounds of At from which the hull is built are copies of like elements' compounds, so a missing competing phase is likelier than usual.", "Spin–orbit coupling, left out unless a result names it, is strong in At. In our r²SCAN tests it raised four astatides' formation energies by 0.2 eV per At atom, lowered KAtF₄'s by as much, and narrowed the astatides' gaps by up to 0.9 eV.", "Astatine has no stable isotope, so this crystal is radioactive.", "r²SCAN+rVV10 can choose the wrong magnetic order, or give one to a crystal that really has none."], "caution": "Some of these results are doubtful; see the notes after them.", "values": {"formation_energy_eV_per_atom": -1.139, "energy_above_hull_meV_per_atom": 42, "band_gap_eV": 0.29, "gap_is_direct": false, "least_direct_gap_eV": 0.61, "density_g_per_cm3": 9.1, "volume_Å3_per_atom": 15.91, "magnetic_order": "ferromagnetic", "kind_of_order_is_decided_in_this_method": false, "net_moment_μB_per_formula_unit": 1.0, "formation_energy_with_spin_orbit_eV_per_atom": -0.957, "band_gap_with_spin_orbit_eV": 0.3, "dimensions_of_bonding": 1, "is_polar": false, "nearest_neighbours_Å": {"At–O": 2.09, "Bi–O": 2.18}, "neighbours": {"Bi": "7 O (3 at 2.18 to 2.22 and 4 at 2.53 to 2.89 Å)", "At": "6 O at 2.09 Å", "O1": "4 Bi (2 at 2.18, 1 at 2.53 and 1 at 2.69 Å, the nearest two 133° apart)", "O2": "1 At at 2.09 Å and 3 Bi (1 at 2.22, 1 at 2.82 and 1 at 2.89 Å)"}, "shortest_distances_of_other_pairs_Å": {"Bi–Bi": 3.7}, "lowest_mixture_of_other_formulas": [{"formula": "Bi2O3", "space_group": "P2_1/c", "share_of_atoms": 0.395, "formation_energy_eV_per_atom": -1.346, "structure_is_from": "the Materials Project"}, {"formula": "BiAtO4", "space_group": "Pca2_1", "share_of_atoms": 0.316, "formation_energy_eV_per_atom": -0.903, "structure_is_by_analogy": true}, {"formula": "Bi4O7", "space_group": "P-1", "share_of_atoms": 0.289, "formation_energy_eV_per_atom": -1.262, "structure_is_from": "the Materials Project"}], "energy_above_that_mixture_meV_per_atom": 42}, "structure": {"cell": {"a": 10.498, "c": 9.5}, "sites": [["Bi", "18f", 0.0442, 0.2385, 0.6524], ["At", "3a", 0, 0, 0], ["O", "18f", 0.0372, 0.2002, 0.3895], ["O", "18f", 0.0407, 0.1829, 0.8787]], "relaxed_in": "r²SCAN+rVV10", "before_relaxation": {"source": "a guess, made by putting other elements into another crystal's structure, with its cell estimated from like compounds, by learned potentials and a fit to DFT's volumes", "space_group": "R-3", "cell": {"a": 10.533, "c": 9.56}, "sites": [["Bi", "18f", 0.0446, 0.2363, 0.654], ["At", "3a", 0, 0, 0], ["O", "18f", 0.0367, 0.1992, 0.3902], ["O", "18f", 0.042, 0.1839, 0.8791]]}}, "notes_on_the_results": {"notes": ["Through its 7 O, Bi shares edges with 8 Bi and 1 At, and corners with 2 Bi and 1 At. Through its 6 O, At shares edges with 6 Bi, and corners with 6 Bi.", "The strongest bonds, judged by their lengths, form chains, and the shortest contact between those is Bi–O at 2.69 Å.", "The formation energy is relative to rhombohedral Bi, solid At₂ (a calculated form, as the solid has never been made) and O₂ molecules.", "The relaxed crystal is itself among the listed phases, one built by analogy with a form of Bi₆IO₁₂.", "The magnetic order is undecided, since a rougher run with opposed spins, which are slight within the atomic spheres, ended near or below parallel spins and wasn't followed up.", "The band gap runs from the top of the valence bands at the zone-boundary point k = (0.5, 0, 0.5) in the majority spin to the bottom of the conduction bands at a point near k = (0, 0, 0.91) in the other. The least direct gap within one spin lies at a point near k = (0.07, 0.06, 0.91). Here k is in the reciprocal axes of the conventional cell.", "Spin–orbit coupling changes the gap by at most a third, and on average narrows the direct gaps by under a third of the least one, so the bands are taken not to be inverted by it.", "In r²SCAN+rVV10, a gap as narrow as this crystal's is often half the real one, or less."]}, "run_times": {"relaxation_and_ground_state": ["The learned potential PET-MAD, first guess at the structure, which DFT may not use (19 atoms): 18 s on 4 vCPUs (AMD EPYC).", "r²SCAN+rVV10 single point, 6 runs (spin-polarised): from 9 s (19 atoms, 54 k-points, light settings) to 58 s (38 atoms, 32 k-points, light settings) on 16 vCPUs (Intel Xeon), summing to 2.6 min.", "r²SCAN+rVV10 single point (19 atoms, 54 k-points, light settings): 23 s on 4 vCPUs (Intel Xeon).", "r²SCAN+rVV10 relaxation, 5 runs (19 atoms): from 50 s (144 k-points, spin-polarised, 2 steps) to 3.8 min (81 k-points, spin-polarised, 15 steps) on 16 vCPUs (Intel Xeon), summing to 9.8 min.", "r²SCAN+rVV10 single point with band energies, 5 runs (19 atoms, spin-polarised): from 38 s (144 k-points, bands at 82 k-points) to 69 s (144 k-points, bands at 30 k-points) on 16 vCPUs (Intel Xeon), summing to 4.1 min.", "r²SCAN+rVV10+SOC single point with band energies, 2 runs (19 atoms, 54 k-points): 2.0 min (bands at 17 k-points) and 14 min (with a search for the band edges over many further k-points) on 16 vCPUs (Intel Xeon).", "Together these used 8.9 vCPU-hours."]}}